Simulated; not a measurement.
{"material": "amorphous SiO₂/largely crystalline HfO₂ with an oxide layer of 75% Li and 25% Na", "family": "dipole layers between amorphous silica and largely crystalline hafnia", "design": {"dopant": "Li", "codopant": "Na", "share": 25}, "added_cations_1e14_per_cm2": {"Li": 5.44, "Na": 1.81}, "method": "Learned potentials made this structure. NEP89 quenched the two films, and PET-MAD relaxed them, and then, with every mass set to 25 u, melted the middle of the stack at 5000 K, held it at 3200 K for 4.5 ps, cooled it to 1400 K in 9 ps and then to 100 K, and relaxed it. r²SCAN at 500 eV (PAW, Γ point, dipole correction) then relaxed it for up to 12 steps, towards 0.12 eV/Å. Atoms tagged 0 stayed where the potentials put them, and those tagged 2 moved as one body. The undoped stacks' and crystalline oxides' values were calculated beforehand in the DFT code, with the same PAW files. A threshold shift is the vacuum step of a blank, which is the same stack with a layer of HfO₂, less this stack's.", "check_against_measurements": "This method missed its check: for six elements, differences between mean shifts were 0.32 V off, where 0.25 was allowed and predicting no change gives 0.44. That supports a large change's direction, and not its size. The other quantities are unchecked. No measured shift was compared for Li. No measured shift was compared for Na.", "limits": "There is no silicon channel, gate metal or fixed charge, and the layer was put at the interface by hand. The potentials have no explicit long-range electrostatics. PET-MAD's energies favour large dipoles more than r²SCAN's do, so it probably exaggerates differences between layers. The slab's free faces can set its gap. The melt's height is fixed by an assumed volume for each oxide, which the added thickness mostly repeats.", "note": "This is one small glass. Its step scatters from glass to glass by 0.6 to 1.2 V, depending on the layer, so only the mean of many is a prediction. A state's shares are as the DFT code divides it among the atoms, and another division would give other shares.", "zero_of_the_shifts": "The blank only adds HfO₂ to HfO₂, which should shift nothing, yet its vacuum step lies 0.26 ± 0.05 V from that of the stack with no layer, for an unknown cause. So the zero of these shifts is unsure by about that much, and those from the blank were mostly more negative than the measured ones.", "threshold_shift_of_all_cells_V": {"mean": -1.028, "standard_error": 0.078, "cells": 127, "mean_from_the_stack_with_no_layer": -0.762}, "r2SCAN": {"vacuum_step_hafnia_less_silica_eV": 0.106, "slab_gap_eV": 4.113, "highest_filled_state_shares": {"Si": 0.0, "O": 0.95, "Hf": 0.05, "Na": 0.0, "Li": 0.0}, "lowest_empty_state_shares": {"Si": 0.22, "O": 0.68, "Hf": 0.02, "Na": 0.03, "Li": 0.04}, "threshold_shift_V": -1.947, "largest_force_left_eV_per_angstrom": 0.106, "dopants": {"Li": {"effective_coordination_number": 3.14, "oxygen_bond_angstrom": 1.923, "share_of_its_oxygens_on_Si": 0.5, "share_of_its_oxygens_on_Hf": 0.57}, "Na": {"effective_coordination_number": 3.21, "oxygen_bond_angstrom": 2.381, "share_of_its_oxygens_on_Si": 0.71, "share_of_its_oxygens_on_Hf": 0.43}}, "Si_O_Si_bridges": 43, "oxygens_on_one_Si": 10, "O_O_bonds": 0}, "structure_from_the_learned_potentials": {"cell_angstrom": [10.5, 10.5, 28.0], "elements": "Si O O O O Si Si O O O Si O Si O O Si Si O Si Si O O O O O O O Si O O Si O O O O O O O Si O Si Si O O Si O Si O O O O Si O O O O Si O O O Si O O Si O O Si O O Si Si Si O O O O Hf O O Hf Hf O O O O O Hf O O O O O Hf O O O Hf O O O O O O Hf O O Hf Hf Hf O O O O O Hf O O Hf Hf Hf O O Hf O O Hf O O O O Hf Hf O O Hf O Hf O Hf Hf O Hf Hf O Na O Li Li O O Na O Li Li Li Li", "tags": "111110100100100011010101010011010011110010011010100100100001111001011011112111211211121112121122212211112122121221111112222221212122112222122222111111111111", "positions_angstrom": [[6.958, 4.734, 14.139], [7.078, 9.975, 15.027], [2.946, 8.606, 11.102], [9.472, 7.424, 13.226], [5.447, 4.876, 13.664], [1.683, 9.349, 6.07], [9.195, 6.838, 9.766], [3.358, 4.165, 8.666], [4.925, 0.256, 5.827], [8.77, 8.151, 10.67], [9.61, 0.079, 6.254], [5.833, 0.377, 8.294], [3.24, 1.9, 11.602], [0.012, 7.313, 8.946], [5.95, 8.423, 5.498], [5.747, 9.278, 8.564], [8.061, 2.112, 10.187], [2.473, 3.207, 12.083], [7.364, 8.308, 6.342], [6.032, 1.132, 12.184], [2.105, 6.207, 7.913], [0.032, 3.944, 12.166], [8.967, 1.576, 6.076], [8.577, 9.812, 12.532], [4.511, 8.769, 7.619], [5.388, 8.813, 10.056], [7.072, 8.589, 7.925], [4.584, 9.181, 6.025], [9.187, 1.39, 11.169], [2.458, 0.527, 12.007], [1.116, 0.447, 8.375], [4.685, 1.986, 12.36], [8.209, 4.13, 6.766], [3.106, 8.949, 5.347], [8.11, 4.474, 13.013], [2.13, 5.577, 13.065], [6.666, 1.351, 10.685], [5.686, 10.137, 12.742], [8.014, 2.541, 6.998], [8.266, 6.064, 8.667], [9.511, 8.553, 12.116], [0.682, 6.831, 7.542], [0.907, 7.991, 6.463], [0.575, 9.074, 11.995], [5.57, 9.653, 14.416], [1.533, 2.036, 8.36], [8.813, 0.909, 12.698], [8.243, 2.182, 8.57], [1.683, 5.135, 10.451], [2.145, 10.183, 7.382], [6.48, 2.259, 6.59], [1.822, 9.764, 11.205], [10.131, 0.107, 7.812], [10.202, 5.732, 6.886], [7.303, 1.586, 13.132], [7.892, 6.78, 6.173], [8.597, 5.654, 7.117], [3.987, 2.076, 7.4], [8.492, 9.428, 5.935], [9.441, 5.814, 10.961], [1.537, 4.547, 11.993], [3.821, 6.537, 9.723], [8.179, 3.647, 10.634], [5.31, 1.259, 7.031], [0.48, 10.253, 5.376], [3.518, 1.899, 10.008], [3.064, 2.584, 8.598], [1.245, 10.307, 9.826], [5.096, 7.124, 11.891], [2.675, 5.5, 9.233], [4.273, 7.727, 10.706], [9.059, 4.46, 11.734], [1.826, 5.194, 16.924], [9.54, 1.308, 14.051], [2.001, 9.308, 20.839], [3.331, 7.9, 17.942], [9.404, 6.766, 15.164], [5.535, 8.607, 17.073], [9.0, 9.308, 20.838], [3.74, 9.724, 17.042], [2.03, 6.433, 18.485], [3.752, 8.982, 22.652], [5.189, 8.123, 14.385], [3.793, 5.596, 19.059], [0.036, 0.026, 18.945], [1.997, 1.335, 20.638], [0.016, 4.298, 17.147], [0.143, 5.345, 18.958], [5.781, 5.818, 16.963], [5.5, 4.056, 20.838], [9.08, 0.275, 16.783], [9.001, 4.06, 20.841], [5.369, 6.93, 18.493], [6.524, 1.026, 16.806], [3.75, 1.289, 22.592], [0.25, 6.541, 22.603], [3.752, 10.421, 21.121], [7.224, 5.477, 19.052], [7.251, 6.54, 22.597], [2.002, 4.06, 20.836], [0.323, 7.806, 18.386], [7.333, 0.159, 18.993], [4.09, 0.357, 18.625], [7.299, 9.52, 17.277], [0.253, 3.73, 22.651], [1.868, 10.267, 16.808], [5.5, 7.835, 22.228], [0.25, 10.423, 21.122], [7.036, 4.227, 17.424], [7.249, 3.73, 22.653], [7.47, 2.792, 18.877], [0.25, 8.983, 22.651], [8.998, 1.336, 20.641], [8.824, 2.87, 16.758], [7.975, 1.562, 15.421], [0.502, 8.015, 15.518], [8.823, 5.547, 17.062], [9.2, 1.571, 18.51], [8.895, 6.88, 18.588], [9.0, 7.836, 22.229], [9.002, 6.587, 20.644], [3.752, 6.54, 22.6], [5.5, 2.584, 22.227], [5.498, 1.335, 20.642], [0.25, 1.29, 22.594], [5.77, 1.672, 18.578], [7.249, 8.981, 22.652], [4.409, 10.47, 15.232], [5.498, 6.583, 20.644], [0.372, 2.628, 18.222], [9.001, 2.584, 22.227], [2.0, 7.837, 22.232], [6.99, 3.497, 15.235], [7.231, 8.008, 18.779], [0.251, 5.175, 21.129], [5.502, 9.306, 20.836], [3.752, 5.173, 21.127], [7.251, 1.289, 22.599], [0.166, 9.317, 17.068], [7.251, 5.172, 21.126], [1.999, 6.587, 20.647], [2.001, 2.585, 22.224], [7.252, 10.423, 21.125], [3.75, 3.731, 22.652], [1.865, 7.879, 13.658], [8.749, 8.137, 16.756], [4.087, 5.554, 12.697], [1.68, 5.397, 14.972], [7.411, 6.199, 14.724], [10.388, 5.069, 15.171], [4.612, 3.193, 15.355], [5.26, 3.254, 17.562], [1.638, 1.242, 18.688], [6.48, 8.656, 11.696], [5.875, 6.786, 13.447], [5.975, 7.119, 15.697]]}, "structure_after_r2SCAN": {"cell_angstrom": [10.5, 10.5, 28.0], "elements": "Si O O O O Si Si O O O Si O Si O O Si Si O Si Si O O O O O O O Si O O Si O O O O O O O Si O Si Si O O Si O Si O O O O Si O O O O Si O O O Si O O Si O O Si O O Si Si Si O O O O Hf O O Hf Hf O O O O O Hf O O O O O Hf O O O Hf O O O O O O Hf O O Hf Hf Hf O O O O O Hf O O Hf Hf Hf O O Hf O O Hf O O O O Hf Hf O O Hf O Hf O Hf Hf O Hf Hf O Na O Li Li O O Na O Li Li Li Li", "tags": "111110100100100011010101010011010011110010011010100100100001111001011011112111211211121112121122212211112122121221111112222221212122112222122222111111111111", "positions_angstrom": [[7.102, 4.829, 14.171], [7.288, 10.079, 15.029], [2.965, 8.612, 11.089], [9.55, 7.476, 13.212], [5.572, 4.946, 13.728], [1.683, 9.349, 6.07], [9.197, 6.848, 9.771], [3.358, 4.165, 8.666], [4.925, 0.256, 5.827], [8.792, 8.171, 10.666], [9.61, 0.079, 6.254], [5.833, 0.377, 8.294], [3.316, 1.915, 11.588], [0.012, 7.313, 8.946], [5.95, 8.423, 5.498], [5.747, 9.278, 8.564], [8.12, 2.127, 10.187], [2.54, 3.226, 12.036], [7.364, 8.308, 6.342], [6.13, 1.199, 12.188], [2.105, 6.207, 7.913], [0.101, 3.968, 12.172], [8.967, 1.576, 6.076], [8.618, 9.862, 12.496], [4.511, 8.769, 7.619], [5.406, 8.796, 10.054], [7.072, 8.589, 7.925], [4.584, 9.181, 6.025], [9.271, 1.407, 11.129], [2.536, 0.541, 11.995], [1.116, 0.447, 8.375], [4.766, 2.038, 12.318], [8.209, 4.13, 6.766], [3.106, 8.949, 5.347], [8.183, 4.519, 12.998], [2.255, 5.605, 13.01], [6.73, 1.372, 10.671], [5.805, 10.217, 12.766], [8.014, 2.541, 6.998], [8.266, 6.064, 8.667], [9.55, 8.597, 12.103], [0.682, 6.831, 7.542], [0.907, 7.991, 6.463], [0.611, 9.128, 11.982], [5.773, 9.771, 14.451], [1.533, 2.036, 8.36], [8.899, 0.952, 12.673], [8.243, 2.182, 8.57], [1.671, 5.138, 10.43], [2.145, 10.183, 7.382], [6.48, 2.259, 6.59], [1.864, 9.794, 11.201], [10.131, 0.107, 7.812], [10.202, 5.732, 6.886], [7.414, 1.683, 13.094], [7.892, 6.78, 6.173], [8.597, 5.654, 7.117], [3.987, 2.076, 7.4], [8.492, 9.428, 5.935], [9.483, 5.831, 10.954], [1.602, 4.563, 11.985], [3.832, 6.524, 9.737], [8.255, 3.658, 10.63], [5.31, 1.259, 7.031], [0.48, 10.253, 5.376], [3.554, 1.89, 9.986], [3.064, 2.584, 8.598], [1.282, 10.314, 9.816], [5.101, 7.138, 11.918], [2.675, 5.5, 9.233], [4.286, 7.722, 10.717], [9.129, 4.476, 11.732], [2.098, 5.336, 16.892], [9.685, 1.349, 13.986], [2.297, 9.469, 20.834], [3.59, 8.049, 17.959], [9.607, 6.873, 15.171], [5.788, 8.75, 17.084], [9.295, 9.469, 20.832], [3.987, 9.863, 17.063], [2.309, 6.568, 18.477], [4.047, 9.143, 22.646], [5.378, 8.242, 14.406], [4.076, 5.749, 19.049], [0.317, 0.172, 18.912], [2.293, 1.496, 20.632], [0.289, 4.44, 17.146], [0.428, 5.489, 18.941], [6.055, 5.972, 16.984], [5.796, 4.218, 20.832], [9.328, 0.405, 16.76], [9.297, 4.221, 20.836], [5.636, 7.082, 18.504], [6.779, 1.169, 16.804], [4.046, 1.45, 22.587], [0.545, 6.702, 22.597], [4.048, 10.582, 21.116], [7.518, 5.633, 19.046], [7.546, 6.701, 22.592], [2.297, 4.221, 20.831], [0.599, 7.937, 18.334], [7.616, 0.322, 18.982], [4.351, 0.517, 18.62], [7.554, 9.648, 17.287], [0.549, 3.891, 22.646], [2.118, 10.358, 16.758], [5.796, 7.997, 22.222], [0.545, 10.584, 21.117], [7.312, 4.368, 17.438], [7.545, 3.891, 22.648], [7.756, 2.943, 18.867], [0.545, 9.145, 22.646], [9.294, 1.497, 20.636], [9.093, 3.008, 16.734], [8.204, 1.698, 15.439], [0.699, 8.14, 15.447], [9.097, 5.692, 17.055], [9.483, 1.706, 18.504], [9.166, 7.027, 18.59], [9.295, 7.997, 22.223], [9.297, 6.748, 20.638], [4.048, 6.701, 22.594], [5.796, 2.746, 22.222], [5.794, 1.496, 20.636], [0.546, 1.451, 22.589], [6.047, 1.82, 18.585], [7.544, 9.142, 22.647], [4.642, 10.616, 15.259], [5.794, 6.744, 20.639], [0.654, 2.772, 18.195], [9.296, 2.746, 22.222], [2.295, 7.998, 22.226], [7.189, 3.604, 15.264], [7.51, 8.17, 18.795], [0.546, 5.336, 21.123], [5.797, 9.468, 20.83], [4.047, 5.335, 21.121], [7.547, 1.45, 22.593], [0.41, 9.448, 17.028], [7.547, 5.333, 21.12], [2.295, 6.748, 20.641], [2.296, 2.746, 22.218], [7.547, 10.584, 21.119], [4.046, 3.892, 22.646], [2.017, 7.93, 13.604], [8.988, 8.266, 16.754], [4.223, 5.496, 12.647], [1.893, 5.497, 14.953], [7.586, 6.284, 14.726], [10.614, 5.197, 15.147], [4.783, 3.443, 15.476], [5.532, 3.411, 17.6], [1.92, 1.403, 18.697], [6.475, 8.682, 11.757], [5.914, 6.836, 13.49], [6.207, 7.27, 15.722]]}, "run_times": ["melt and quench of 2 cells with the learned potential PET-MAD, 64 runs (156 atoms): 2,222 to 4,991 s each on 4 vCPUs (AMD EPYC, Intel Xeon).", "r²SCAN relaxation, 127 runs (156 atoms): 95 to 758 s each on 16 vCPUs (AMD EPYC, Intel Xeon).", "HSE06 single point, 4 runs (156 atoms): 324 to 595 s each on 16 vCPUs (AMD EPYC, Intel Xeon)."]}